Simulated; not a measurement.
{"formula": "NaInP2O7", "space_group": "P2_1/c", "property": "orbital make-up of the electronic states", "method": {"name": "r²SCAN, with Löwdin's projections of the states", "program": "our DFT code", "known_error": "In our tests on 61 crystals, our DFT code and VASP agreed within 0.05 eV on a centre and 1 point on a share nine times in ten, but another choice of orbitals often changes a share by 10 to 60% of itself, and typically moves a centre by 0.1 eV, or by 0.3 for an early metal's d and 0.7 for a metal's p."}, "notes": ["Our DFT code projects the states on free atoms' orbitals, made orthogonal by Löwdin's method, and our own script averages over energy, so counts and shares are approximate.", "A shell's centre is the mean energy of the middle 80% of its filled states, over all its element's atoms, and its marks are the means around their 10% and 90% points. Its count includes its share of the bonds, so a formally empty shell has one too.", "What a shell has below the lowest energy that is counted, as in the 2s bands of N, O and F, is left out, so its count can be short.", "Energies are from the valence-band top, and states are counted down to −12 eV, or −17 for In 5s. A shell may have gaps between its marks, so its centre is a mean and needn't be a level. Weight in a distant band can pull a mark far out, and the centre too.", "The shares of the highest filled and the lowest empty state are means over any states that are degenerate with them. Those within 0.3 eV can differ, since a flatter band nearby can outweigh that state.", "These states are calculated without spin–orbit coupling, which would split In 5p.", "The remaining notes are on the crystal's structure and ground state.", "The gap in r²SCAN is typically 20 to 30% too narrow, by our tests."], "caution": "Some of these results are doubtful; see the notes after them.", "structure": {"cell": {"a": 7.51, "b": 8.166, "c": 9.863, "beta": 112.19}, "sites": [["Na", "4e", 0.2163, 0.0199, 0.215], ["In", "4e", 0.2458, 0.0037, 0.7498], ["P", "4e", 0.1727, 0.7169, 0.9532], ["P", "4e", 0.4253, 0.2481, 0.0386], ["O", "4e", 0.0405, 0.5881, 0.8573], ["O", "4e", 0.1237, 0.609, 0.3937], ["O", "4e", 0.2, 0.7134, 0.1138], ["O", "4e", 0.3216, 0.2246, 0.8747], ["O", "4e", 0.3233, 0.1284, 0.5954], ["O", "4e", 0.371, 0.6661, 0.9356], ["O", "4e", 0.4686, 0.0885, 0.1259]], "relaxed_in": "r²SCAN", "starting_structure": "a measured one from the Crystallography Open Database"}, "values": {"filled_shells": {"In 5s": {"electrons_per_atom": 0.5, "centre_eV": -6.34, "lower_mark_eV": -8.1, "upper_mark_eV": -2.8}, "In 5p": {"electrons_per_atom": 0.7, "centre_eV": -4.65, "lower_mark_eV": -6.9, "upper_mark_eV": -1.9}, "P 3p": {"electrons_per_atom": 1.1, "centre_eV": -5.06, "lower_mark_eV": -8.7, "upper_mark_eV": -2.3}, "O 2p": {"electrons_per_atom": 5.0, "centre_eV": -2.66, "lower_mark_eV": -6.4, "upper_mark_eV": -0.5}}, "shares_within_0.3_eV_of_the_valence_band_top_percent": {"O 2p": 98, "the rest": 2}, "shares_within_0.3_eV_of_the_conduction_band_bottom_percent": {"In 5s": 34, "O 2p": 7, "P 3p": 1, "In 5p": 1, "the rest": 57}, "shares_of_the_highest_filled_state_percent": {"O 2p": 98, "the rest": 2}, "shares_of_the_lowest_empty_state_percent": {"In 5s": 33, "O 2p": 5, "P 3p": 1, "the rest": 61}}, "ground_state": {"method": "r²SCAN", "program": "our DFT code", "energy_above_hull_meV_per_atom": 0, "magnetic_order": "none"}, "notes_on_the_results": {"notes": ["The rest of the states lies in shells that aren't named, such as most elements' outer s, or in no orbital, as between the atoms. At the conduction-band bottom it is so large that the named shells are a poor description. Most metals' empty p shells aren't projected on, so their neighbours' counts and shares take in part of that weight."]}, "run_times": {"this_property": ["Our DFT code, r²SCAN single point with density of states (44 atoms, 36 k-points, 336-point k-mesh for the density of states): 99 s on 16 vCPUs (AMD EPYC)."]}}